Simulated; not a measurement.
{"formula": "NaOsF6", "space_group": "Fm-3m", "property": "relaxed structure and formation energy", "method": {"name": "r²SCAN", "program": "dft", "known_error": "On oxides and halides in our tests, it missed measured formation enthalpies by 0.07 eV per atom and volumes by 1% on average. Its competing phases and elements may have used any of our builds. Put on one zero, their energies agreed within 0.13 meV per atom in nine of ten, but about one magnetic run in fifty ended in another state."}, "notes": ["A learned potential took the relaxation's first steps, and DFT finished it. No distortion of lower symmetry was looked for, except any that an order of spins or orbitals brings, so the crystal may be unstable against one.", "The values with spin–orbit coupling rest on a further run, with no atom moved and the spins started along c. All the others leave it out.", "The hull is built from a list of measured and predicted phases of these elements, in the same method. Most of those were relaxed by a learned potential and then loosely by DFT, which in a few left the potential's cell as it was.", "In our tests the cohesive energies of 22 transition metals missed by 0.4 eV per atom on average, and a compound carries its elements' errors in proportion.", "The formation energy is relative to bcc Na, hcp Os and F₂ molecules.", "Its gap is called direct or indirect in the zone of the magnetic cell, which is twice as large as the crystal's primitive cell and folds its bands.", "With spin–orbit coupling a gap in r²SCAN is usually too narrow, so it needn't be nearer the real one than the gap without.", "The magnetic orders were compared without spin–orbit coupling, which is strong on Os, and can change which is lowest.", "r²SCAN can choose the wrong magnetic order, or give one to a crystal that really has none."], "caution": "Some of these results are doubtful; see the notes after them.", "values": {"formation_energy_eV_per_atom": -2.346, "energy_above_hull_meV_per_atom": 7, "cohesive_energy_eV_per_atom": 4.15, "band_gap_eV": 2.11, "gap_is_direct": false, "least_direct_gap_eV": 2.21, "density_g_per_cm3": 3.79, "volume_Å3_per_atom": 17.91, "magnetic_order": "antiferromagnetic", "kind_of_order_is_decided_in_this_method": true, "net_moment_μB_per_formula_unit": 0.0, "formation_energy_with_spin_orbit_eV_per_atom": -2.348, "band_gap_with_spin_orbit_eV": 1.86, "dimensions_of_bonding": 3, "is_polar": false, "nearest_neighbours_Å": {"Os–F": 1.89, "Na–F": 2.27}, "neighbours": {"Na": "6 F at 2.27 Å [NaF₆ octahedron]", "Os": "6 F at 1.89 Å [OsF₆ octahedron]", "F": "1 Os at 1.89 Å and 1 Na at 2.27 Å"}, "lowest_mixture_of_other_formulas": [{"formula": "OsF5", "space_group": "P2_1/c", "share_of_atoms": 0.75, "formation_energy_eV_per_atom": -1.936, "structure_is_from": "the Materials Project"}, {"formula": "NaF", "space_group": "Fm-3m", "share_of_atoms": 0.25, "formation_energy_eV_per_atom": -2.951, "structure_is_from": "the Materials Project"}], "energy_above_that_mixture_meV_per_atom": -156}, "structure": {"cell": {"a": 8.307}, "sites": [["Na", "4a", 0, 0, 0], ["Os", "4b", 0.5, 0.5, 0.5], ["F", "24e", 0.273, 0, 0]], "relaxed_in": "r²SCAN", "before_relaxation": {"source": "a calculated one, made by putting other elements into a structure from the Materials Project or the Crystallography Open Database and relaxing it with the learned potential PET-OMat", "space_group": "Fm-3m", "cell": {"a": 8.477}, "sites": [["Na", "4a", 0, 0, 0], ["Os", "4b", 0.5, 0.5, 0.5], ["F", "24e", 0.2743, 0, 0]]}}, "notes_on_the_results": {"notes": ["Through its 6 F, Na shares corners with 6 Os. Through its 6 F, Os shares corners with 6 Na.", "The crystal lies 7 meV per atom above another structure of this formula, one built by analogy with a form of LiOsF₆, in space group R-3. That structure has a formation energy of −2.353 eV per atom and 14.8 Å³ per atom, and is listed with 8 atoms in its primitive cell. On its own mesh of k-points, that structure's gap is 2.1 eV in r²SCAN (a full calculation may find another magnetic order, and a gap that differs by about 1 eV).", "Without a U, the gap in r²SCAN of a compound with moments on an open d shell can be several times too narrow."]}, "run_times": {"relaxation_and_ground_state": ["The learned potential PET-MAD, first guess at the structure, which DFT may not use (8 atoms): 10 s on 4 vCPUs (AMD EPYC).", "r²SCAN single point, 7 runs: from 5 s (8 atoms, 4×4×4 k-mesh, spin-polarised) to 12 s (8 atoms, 7×7×7 k-mesh, spin-polarised) on 4 vCPUs, summing to 55 s.", "r²SCAN single point (16 atoms, 216 k-points, spin-polarised): 16 s on 16 vCPUs (Intel Xeon).", "r²SCAN relaxation (8 atoms, 4×4×4 k-mesh, spin-polarised, 5 steps): 7 s on 4 vCPUs (AMD EPYC).", "r²SCAN single point with band energies, 3 runs (16 atoms, 216 k-points, spin-polarised): from 7 s (bands at 12 k-points) to 22 s (bands at 55 k-points) on 16 vCPUs, summing to 47 s.", "r²SCAN single point with band energies (16 atoms, 36 k-points, bands at 12 k-points, spin-polarised): 22 s on 4 vCPUs (Intel Xeon).", "r²SCAN+SOC single point with band energies, 2 runs (16 atoms, 36 k-points): 15 s (with a search for the band edges over many further k-points) and 31 s (bands at 12 k-points) on 16 vCPUs (Intel Xeon).", "Together these used 35 vCPU-minutes."]}}